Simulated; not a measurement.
{"formula": "KGe2Cl6", "space_group": "C2/m", "property": "electric field gradients and quadrupole couplings", "method": {"name": "r²SCAN+rVV10", "program": "dft", "known_error": "In our tests on 74 crystals, 83 quadrupole couplings of various elements lay typically 10% from the measured ones, and within 25% four times in five, though small ones can be far off."}, "notes": ["The gradients are for atoms at rest. Vzz is the tensor's principal value of largest size. A coupling is the size of eQVzz/h, for the isotope's tabulated quadrupole moment Q (Stone, IAEA, INDC(NDS)-0833, 2021). A site's number counts its element's sites in the structure's order."], "caution": "Some of these results are doubtful; see the notes after them.", "structure": {"cell": {"a": 12.273, "b": 4.841, "c": 9.749, "beta": 117.99}, "sites": [["K", "2a", 0, 0, 0], ["Ge", "4i", 0.1888, 0, 0.6707], ["Cl", "4i", 0.0128, 0, 0.6898], ["Cl", "4i", 0.2976, 0, 0.3739], ["Cl", "4i", 0.324, 0, 0.9302]], "relaxed_in": "r²SCAN+rVV10", "starting_structure": "a calculated one from the Alexandria database"}, "values": {"sites": {"K": {"Vzz_1e21_V_per_m2": 1.08, "asymmetry": 0.36, "isotope": "39K", "quadrupole_coupling_size_MHz": 1.57, "highest_NQR_line_MHz": 0.803}, "Ge": {"Vzz_1e21_V_per_m2": -6.1, "asymmetry": 0.46, "isotope": "73Ge", "quadrupole_coupling_size_MHz": 28.9, "highest_NQR_line_MHz": 4.74}, "Cl1": {"Vzz_1e21_V_per_m2": 17.6, "asymmetry": 0.15, "Vzz_axis": "towards a neighbouring Ge", "isotope": "35Cl", "quadrupole_coupling_size_MHz": 34.7, "highest_NQR_line_MHz": 17.4}, "Cl2": {"Vzz_1e21_V_per_m2": 24.8, "asymmetry": 0.08, "Vzz_axis": "along b", "isotope": "35Cl", "quadrupole_coupling_size_MHz": 49.0, "highest_NQR_line_MHz": 24.5}, "Cl3": {"Vzz_1e21_V_per_m2": 16.4, "asymmetry": 0.0, "Vzz_axis": "towards a neighbouring Ge", "isotope": "35Cl", "quadrupole_coupling_size_MHz": 32.4, "highest_NQR_line_MHz": 16.2}}}, "ground_state": {"method": "r²SCAN+rVV10", "program": "dft", "energy_above_hull_meV_per_atom": 98, "magnetic_order": "none"}, "notes_on_the_results": {"notes": ["By Löwdin's projections, Cl1's p orbital along the axis of Vzz holds 1.58 electrons, and the two across it 1.92 each on average; Cl2's p orbital along the axis of Vzz holds 1.48 electrons, and the two across it 1.92 each on average; Cl3's p orbital along the axis of Vzz holds 1.60 electrons, and the two across it 1.93 each on average. These counts move charge from anions to cations, so they compare only between sites with like neighbours, and to about 0.03 electron. In our tests such counts followed large changes of a gradient, but not always those of about 10%.", "At K and Ge, a coarser mesh of k-points may change the gradient by up to a quarter, or by 0.04 × 10²¹ V/m² where it is small.", "The remaining notes are on the crystal's structure and ground state.", "In our runs, under 1% of the halogen-rich crystals that began from a measured structure were metals without moments. So the real crystal may distort, split its valences or take moments, and have a gap, though HSE06 seldom opened one in such a metal's own structure."]}, "run_times": {"this_property": ["r²SCAN+rVV10 single point with electric field gradients, 2 runs (9 atoms): 18 s (810 k-points) and 41 s (1,701 k-points) on 16 vCPUs (Intel Xeon).", "r²SCAN+rVV10 single point (9 atoms, 384 k-points): 10 s on 16 vCPUs (Intel Xeon).", "Together these used 18 vCPU-minutes."]}}